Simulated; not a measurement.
{"property": "formation energy and charge levels of a defect in a 2D semiconductor or insulator", "host": "monolayer GaS (GaSe type)", "formula": "GaS", "defect": "an adatom of H", "symbol": "H_ad", "series": ["Adatoms on monolayer GaS, with what is put in changing", "Monolayers with H as an adatom, with the host changing"], "method": "Plane-wave PAW DFT in our DFT code, on a free-standing monolayer that repeats only in its plane, with no symmetry and no vibrations. r²SCAN+rVV10 made 96 rough relaxations in a cell of 48 sites at one k-point, from different sites, remade bonds, random moves and net spins, and from the lowest neutral shapes among 120 relaxations in the learned potential PET-MAD and in another. r²SCAN+rVV10 relaxed the lowest few at each charge in the main cell of 144 sites at Γ, and HSE06, which has no dispersion here, relaxed the lowest few of those, and each charge's shape at the next. r²SCAN+rVV10 also tried HSE06's lowest. rev-vdW-DF2 relaxed only r²SCAN+rVV10's lowest, or failing that HSE06's. Each of these three functionals has its own lattice, which is held. Forces were brought under 0.025 eV/Å. The charges from −2 to +2 were tried. The screened hybrid is a single point on HSE06's structure. It is r²SCAN with a share of exact exchange that follows the sheet's calculated screening, from 15% at short range to 100% at long range. Spin–orbit coupling is only in the values that name it, which are single points with any moment along the normal. Each listed charge's lowest state in the main cell was tested by our DFT code's search for lower electronic states. A charged cell is corrected to a lone defect by our own form of the dielectric-slab correction (after Komsa and others, Phys. Rev. X 4, 031044), with r²SCAN+rVV10's static polarisabilities and the far atoms' potentials. The large cell has 256 sites.", "lab_check_and_known_error": "This kind missed its lab check for levels, sites and ionisation energies, and passed it for the type of doping. The levels were measured by tunnelling in Mo and W dichalcogenides on substrates, while these sheets are free, and are themselves uncertain by 0.1 to 0.35 eV. With spin–orbit shifts added, HSE06's one-electron levels missed 21 measured depths by 0.30 eV on average (14% of the gap, against a mark of 10%), mostly by being shallower, and ordered 87% of clearly different pairs rightly. Its charge transition levels missed 12 by 0.29 eV (15%), the screened hybrid's by 0.27 (14%), and both ordered only 55% rightly. HSE06 had the measured type of doping in 24 of 26 cases, and the site, shape or spin in 10 of 14, some of them measured on thicker crystals, and two hosts' ionisation energies missed by 3% on average. Before doubtful measurements were set aside those were 25 of 29, 10 of 15 and, for three hosts, 6%. No formation energy was checked against a measurement. In r²SCAN+rVV10, and mostly in Mo and W dichalcogenides, a cell about twice as large moved formation energies and levels by 0.02 eV on average (under 1% of the mean energy or gap), though a shallow carrier's can move by 0.2. In that functional VASP repeated 49 formation energies to 0.02 eV on average (0.7% of their mean size), and 99 levels to under 0.01 eV (0.3% of the gap). In 59 cases from across this kind, a search with three times the starts found an HSE06 state that was over 0.1 eV lower (4% of a typical gap) at 10 of 195 charges, by up to 0.85 eV, though at none in a Mo or W dichalcogenide.", "definitions": "A defect counts as named while its guests stay near their sites and no other atom leaves its own by most of a bond. Other defects of the same atoms, such as swaps, weren't searched in full. Charge transition levels are thermodynamic, between the lowest shapes and spins found at each charge, and include the weakly screened energy of charging a sheet in vacuum. Of the band gaps, only the screened hybrid's and G₀W₀'s have that energy too, so a level just beyond another method's edge (a negative depth) can be inside a free sheet's gap. The screened hybrid's depths can be a few tenths of an eV too large, as its gap is mostly wider than G₀W₀'s and lacks spin–orbit coupling. A substrate or a dielectric would narrow the gap, and make donors and acceptors shallower. A carrier spreads over the cell if its mean weight on the outer half of the atoms is over 60% of that on all. A charge that is only such a carrier isn't counted, and a method that doesn't hold a charge has no value for its levels. A defect that is positive at mid-gap acts as a donor, and one that is negative as an acceptor, while a neutral one may still be a deep trap. There two charges are given where a level lies within 0.1 eV, and a neutral defect's spread carrier counts as given up. The screening length is 2π times the in-plane polarisability. One-electron levels are Kohn–Sham eigenvalues above that method's valence band, aligned by the far atoms with no charge correction. They're among the ten bands on either side of the last filled one, less those that spread over the cell. Without spin or spin–orbit coupling each holds two electrons. HSE06's solid reservoirs have r²SCAN+rVV10's cells, which are scaled to its own minimum unless they hold layers, chains or molecules. In a limit that is rich in one of the host's elements, the monolayer sets the other's, and no further compound is considered. A method in which the monolayer is unstable against its elements has no such limits. Heights count from the bent sheet, and nearest atoms are in Å from the defect's middle, with z along the normal. Moments are Hirshfeld's. A small v is a vacancy.", "notes": ["In HSE06 and r²SCAN+rVV10 neutral H_ad is metastable, since the same atoms are lower as another defect, which is described at the end. No barrier between them was calculated, and no other neutral value is of that form.", "At the charge +2, r²SCAN+rVV10 didn't hold a further hole at the defect.", "At the charge -2, r²SCAN+rVV10 didn't hold a further electron at the defect."], "host_values": {"lattice_constants_Å": {"HSE06": [3.598], "r²SCAN+rVV10": [3.577], "rev-vdW-DF2": [3.61]}, "bonds_in_HSE06_Å": {"Ga–S": [2.33], "Ga–Ga": [2.46]}, "band_gap_eV": {"HSE06": 3.24, "screened hybrid": 4.29, "r²SCAN+rVV10": 2.81, "rev-vdW-DF2": 2.43, "r²SCAN+rVV10 with spin–orbit coupling": 2.8, "G₀W₀ from r²SCAN, on HSE06's structure": 4.25}, "valence_band_from_the_vacuum_eV": {"HSE06": -6.78, "screened hybrid": -7.34, "r²SCAN+rVV10": -6.49, "rev-vdW-DF2": -6.45, "r²SCAN+rVV10 with spin–orbit coupling": -6.49}, "static_screening_length_in_r²SCAN+rVV10_Å": 32.8, "carriers_trapped_by_the_perfect_sheet": {"about": "In the same cells and methods, the sheet with no defect was searched for a pair of holes or of electrons that traps itself, from joined atoms and broken bonds, and in HSE06 for a single carrier, from a few distortions. A positive depth means that they are lower trapped than in the band, and a negative one that the state is metastable. No barrier to trapping was calculated, and none of this was checked against a measurement.", "states": [{"carriers": "two electrons", "structure_in_HSE06": "Of the host's atoms, these have drawn together: Ga–Ga from 4.36 to 2.71 Å. Of the host's atoms, these have drawn apart: Ga–S from 2.33 to 3.26 Å and Ga–S from 2.33 to 3.27 Å.", "transition": "(0/-2)", "below_the_conduction_band_eV": {"HSE06": -0.64, "screened hybrid": -0.13, "r²SCAN+rVV10": -0.77}}, {"carriers": "a hole", "structure_in_HSE06": "No bond is made or broken. The largest moment is 0.12 μB, on Ga.", "transition": "(+1/0)", "above_the_valence_band_eV": {"HSE06": -0.27, "screened hybrid": 0.25}}, {"carriers": "two holes", "structure_in_HSE06": "Of the host's atoms, these have drawn apart: Ga–Ga from 2.46 to 4.32 Å.", "transition": "(+2/0)", "above_the_valence_band_eV": {"HSE06": -0.43, "screened hybrid": 0.01, "r²SCAN+rVV10": -0.83}}]}, "formation_energy_eV_per_formula_unit": {"HSE06": -1.55, "r²SCAN+rVV10": -1.46, "rev-vdW-DF2": -1.28}}, "formation_energy_when_neutral_eV": {"caution": "Some of these results are doubtful; see the notes after them.", "from H₂ gas": {"HSE06": 1.92, "r²SCAN+rVV10": 1.91, "rev-vdW-DF2": 1.78, "r²SCAN+rVV10 in the large cell": 1.91}, "notes_on_the_results": {"caution": ["At the charge 0 the same atoms were 0.2 eV lower as another defect, in HSE06, which isn't counted."]}}, "energy_released_as_the_free_neutral_atom_joins_the_sheet_eV": {"HSE06": 0.35, "r²SCAN+rVV10": 0.43, "rev-vdW-DF2": 0.65, "r²SCAN+rVV10 in the large cell": 0.42}, "charge_with_the_Fermi_level_at_mid_gap": {"HSE06": "+1", "screened hybrid": "+1", "r²SCAN+rVV10": "+1", "rev-vdW-DF2": "+1"}, "charges_stable_within_the_gap": {"HSE06": [1, -1], "screened hybrid": [1, -1]}, "charge_transition_levels": [{"transition": "(+1/0)", "caution": "Some of these results are doubtful; see the notes after them.", "from_the_vacuum_eV": {"HSE06": -4.63, "screened hybrid": -4.69, "r²SCAN+rVV10": -4.71, "rev-vdW-DF2": -4.87, "r²SCAN+rVV10 with spin–orbit coupling": -4.71, "r²SCAN+rVV10 in the large cell": -4.71}, "above_the_valence_band_eV": {"HSE06": 2.14, "screened hybrid": 2.64, "r²SCAN+rVV10": 1.78, "rev-vdW-DF2": 1.57, "r²SCAN+rVV10 with spin–orbit coupling": 1.78, "r²SCAN+rVV10 in the large cell": 1.78}, "below_the_conduction_band_eV": {"HSE06": 1.1, "screened hybrid": 1.65, "r²SCAN+rVV10": 1.03, "rev-vdW-DF2": 0.85, "r²SCAN+rVV10 with spin–orbit coupling": 1.03, "r²SCAN+rVV10 in the large cell": 1.02}, "notes_on_the_results": {"caution": ["At the charge +1 the same atoms were 0.3 eV lower as another defect, in r²SCAN+rVV10's rough search, which isn't counted. At the charge 0 the same atoms were 0.2 eV lower as another defect, in HSE06, which isn't counted. In HSE06 the charge 0 is never the lowest (negative U)."]}}, {"transition": "(0/-1)", "caution": "Some of these results are doubtful; see the notes after them.", "from_the_vacuum_eV": {"HSE06": -4.72, "screened hybrid": -4.73, "r²SCAN+rVV10": -4.67, "rev-vdW-DF2": -4.93, "r²SCAN+rVV10 with spin–orbit coupling": -4.67, "r²SCAN+rVV10 in the large cell": -4.68}, "above_the_valence_band_eV": {"HSE06": 2.05, "screened hybrid": 2.61, "r²SCAN+rVV10": 1.82, "rev-vdW-DF2": 1.51, "r²SCAN+rVV10 with spin–orbit coupling": 1.82, "r²SCAN+rVV10 in the large cell": 1.81}, "below_the_conduction_band_eV": {"HSE06": 1.18, "screened hybrid": 1.68, "r²SCAN+rVV10": 0.99, "rev-vdW-DF2": 0.92, "r²SCAN+rVV10 with spin–orbit coupling": 0.98, "r²SCAN+rVV10 in the large cell": 0.99}, "notes_on_the_results": {"caution": ["At the charge 0 the same atoms were 0.2 eV lower as another defect, in HSE06, which isn't counted. At the charge -1 the same atoms were 0.7 eV lower as another defect, in r²SCAN+rVV10's rough search, which isn't counted. In HSE06 the charge 0 is never the lowest (negative U)."]}}, {"transition": "(+1/-1)", "caution": "Some of these results are doubtful; see the notes after them.", "from_the_vacuum_eV": {"HSE06": -4.68, "screened hybrid": -4.71, "r²SCAN+rVV10": -4.69, "rev-vdW-DF2": -4.9, "r²SCAN+rVV10 with spin–orbit coupling": -4.69, "r²SCAN+rVV10 in the large cell": -4.7}, "above_the_valence_band_eV": {"HSE06": 2.1, "screened hybrid": 2.62, "r²SCAN+rVV10": 1.8, "rev-vdW-DF2": 1.54, "r²SCAN+rVV10 with spin–orbit coupling": 1.8, "r²SCAN+rVV10 in the large cell": 1.8}, "below_the_conduction_band_eV": {"HSE06": 1.14, "screened hybrid": 1.67, "r²SCAN+rVV10": 1.01, "rev-vdW-DF2": 0.89, "r²SCAN+rVV10 with spin–orbit coupling": 1.01, "r²SCAN+rVV10 in the large cell": 1.01}, "notes_on_the_results": {"caution": ["At the charge +1 the same atoms were 0.3 eV lower as another defect, in r²SCAN+rVV10's rough search, which isn't counted. At the charge -1 the same atoms were 0.7 eV lower as another defect, in r²SCAN+rVV10's rough search, which isn't counted."]}}], "agreement_of_the_methods": "HSE06, r²SCAN+rVV10 and rev-vdW-DF2 agree on the sign of the formation energy from the elements, and span 0.14 eV, or 7% of the largest. HSE06, screened hybrid, r²SCAN+rVV10 and rev-vdW-DF2 agree on its charge at mid-gap. From the vacuum, the 4 functionals' (+1/0) levels span 0.24 eV, or 7% of HSE06's gap. From the vacuum, the 4 functionals' (0/-1) levels span 0.26 eV, or 8% of HSE06's gap. From the vacuum, the 4 functionals' (+1/-1) levels span 0.22 eV, or 7% of HSE06's gap.", "states": [{"charge": 1, "method": "HSE06", "net_spin_μB": 0, "structure": "One H lies 1.09 Å beyond the sheet's outer plane of atoms, in line with a site of S along the normal, with 1 S at 1.35 Å.", "Bader_charges_e": ["H +0.09"], "one_electron_levels_in_the_gap_eV": {"HSE06": ["2.97: empty, 62% on Ga, 36% on S"], "r²SCAN+rVV10 with spin–orbit coupling": ["2.52 (×2): empty"]}, "charge_correction_eV": 0.81, "nearest_atoms": ["H 0.00 0.00 3.35", "S 0.00 0.00 2.00", "Ga -2.00 1.15 1.16", "Ga 2.00 1.15 1.15", "Ga 0.00 -2.31 1.16"]}, {"charge": 0, "method": "HSE06", "net_spin_μB": 1, "structure": "One H lies 1.18 Å beyond the sheet's outer plane of atoms, leaning from its nearest atom, with 1 S at 1.38 Å. Of the host's atoms, these have drawn apart: Ga–S from 2.33 to 2.90 Å.", "largest_moments_μB": ["Ga 0.35", "S 0.11", "Ga 0.10", "H 0.07"], "Bader_charges_e": ["H +0.02"], "one_electron_levels_in_the_gap_eV": {"HSE06": ["1.62: up, filled, 59% on Ga, 34% on S, 7% on H", "2.82: down, empty, 60% on Ga, 33% on S, 6% on H"], "r²SCAN+rVV10 with spin–orbit coupling": ["1.48: filled", "2.36: empty"]}, "nearest_atoms": ["H 0.00 0.00 3.53", "S -0.91 0.53 2.65", "S 0.68 -2.50 2.33", "S 2.51 0.66 2.33", "Ga -1.13 -1.42 1.32", "Ga 0.66 1.69 1.31"], "next_states_found": [{"higher_by_eV": {"HSE06": 0.04}, "net_spin_μB": 1, "structure": "One Ga lies 1.81 Å outwards from a site of Ga, with 1 H at 1.55 Å and 3 S at 2.32 Å. From it, that site's other neighbours are 1 Ga at 4.32 Å. One H lies 2.29 Å beyond the sheet's outer plane of atoms, in line with a site of Ga along the normal, with 1 Ga at 1.55 Å."}, {"higher_by_eV": {"HSE06": 0.37}, "net_spin_μB": 1, "structure": "One H lies 1.20 Å beyond the sheet's outer plane of atoms, in line with a site of S along the normal, with 1 S at 1.36 Å."}]}, {"charge": -1, "method": "HSE06", "net_spin_μB": 0, "structure": "One Ga lies 1.76 Å outwards from a site of Ga, with 1 H at 1.55 Å and 3 S at 2.33 Å. From it, that site's other neighbours are 1 Ga at 3.82 Å. One H lies 2.25 Å beyond the sheet's outer plane of atoms, in line with a site of Ga along the normal, with 1 Ga at 1.55 Å.", "Bader_charges_e": ["Ga +1.32", "H -0.35"], "one_electron_levels_in_the_gap_eV": {"HSE06": ["0.05: filled, 61% on S, 37% on Ga", "0.08 (×2): filled, 65% on S, 35% on Ga", "0.89: filled, 51% on S, 49% on Ga"], "r²SCAN+rVV10 with spin–orbit coupling": ["0.05 (×2): filled", "0.09 (×4): filled", "0.91 (×2): filled"]}, "charge_correction_eV": 0.8, "nearest_atoms": ["Ga 0.00 0.00 3.04", "H 0.00 0.00 4.60", "Ga 0.00 0.00 -0.77", "S 0.00 2.25 2.47", "S 1.95 -1.13 2.47", "S -1.95 -1.13 2.47", "Ga -1.78 3.08 1.22", "Ga 1.77 -3.08 1.22", "Ga 1.78 3.08 1.22", "Ga -1.77 -3.08 1.22", "Ga -3.56 0.01 1.21", "Ga 3.56 0.01 1.22"], "next_states_found": [{"higher_by_eV": {"HSE06": 0.61}, "net_spin_μB": 0, "structure": "One H lies 1.34 Å beyond the sheet's outer plane of atoms, leaning from its nearest atom, with 1 S at 1.38 Å. Of the host's atoms, these have drawn apart: Ga–S from 2.33 to 2.94 Å. The sheet bends by 0.2 Å across the cell."}]}], "lowest_neutral_shapes_of_the_search": [{"method": "r²SCAN+rVV10, roughly, in the small cell", "above_the_lowest_eV": 0.0, "net_spin_μB": 1, "structure": "One H lies 1.17 Å beyond the sheet's outer plane of atoms, leaning from its nearest atom, with 1 S at 1.39 Å. Of the host's atoms, these have drawn apart: Ga–S from 2.33 to 2.81 Å."}, {"method": "r²SCAN+rVV10, roughly, in the small cell", "above_the_lowest_eV": 0.09, "net_spin_μB": 1, "structure": "One Ga lies 1.80 Å outwards from a site of Ga, with 1 H at 1.54 Å and 3 S at 2.31 Å. From it, that site's other neighbours are 1 Ga at 4.23 Å. One H lies 2.26 Å beyond the sheet's outer plane of atoms, in line with a site of Ga along the normal, with 1 Ga at 1.54 Å."}, {"method": "r²SCAN+rVV10, roughly, in the small cell", "above_the_lowest_eV": 0.12, "net_spin_μB": 1, "structure": "One H lies 1.09 Å beyond the sheet's outer plane of atoms, leaning from its nearest atom, with 1 S at 1.35 Å. Of the host's atoms, these have drawn apart: Ga–S from 2.33 to 3.16 Å."}, {"method": "r²SCAN+rVV10, roughly, in the small cell", "above_the_lowest_eV": 0.28, "net_spin_μB": 1, "structure": "One Ga lies 0.39 Å inwards and 0.85 Å sideways from a site of Ga, with 2 S at 2.33 Å and 3 Ga at 2.38 and 2.92 (×2) Å. From it, that site's other neighbours are 1 S at 3.69 Å. One H lies 1.00 Å outwards and 1.09 Å sideways from a site of Ga, with 1 S at 1.35 Å."}], "the_same_neutral_atoms_as_another_defect": {"lower_by_eV": {"HSE06": 0.23, "r²SCAN+rVV10": 0.32}, "method": "HSE06", "net_spin_μB": 1, "structure": "One H lies in the sheet's middle plane, bridging two atoms, with 2 Ga at 1.92 and 1.95 Å."}, "run_times": ["r²SCAN+rVV10 single point in our DFT code (48 atoms): 14 s on 4 vCPUs (AMD EPYC).", "r²SCAN+rVV10 rough relaxations of the search, up to eight in turn, in our DFT code, 19 runs (49 atoms): 95 to 7,436 s each on 4 vCPUs (AMD EPYC, Intel Xeon).", "relaxations with a learned potential, and not DFT (49 atoms): 11 s on one shared H100.", "relaxations with the learned potential PET-MAD, and not DFT (49 atoms): 149 s on 16 vCPUs (AMD EPYC).", "r²SCAN+rVV10 single point in our DFT code, 5 runs (144 to 145 atoms): 40 to 158 s each on 16 vCPUs (AMD EPYC).", "r²SCAN+rVV10 relaxation in our DFT code, 10 runs (145 atoms): 60 to 522 s each on 16 vCPUs (AMD EPYC).", "HSE06 single point in our DFT code (144 atoms): 17 s on one H200.", "HSE06 relaxation in our DFT code (145 atoms): 17 s on one H100.", "HSE06 relaxation in our DFT code, 8 runs (145 atoms): 18 to 32 s each on one H200.", "r²SCAN+rVV10 search for a lower electronic state in our DFT code, 5 runs (145 atoms): 192 to 381 s each on 16 vCPUs (AMD EPYC, Intel Xeon).", "HSE06 search for a lower electronic state in our DFT code, 4 runs (145 atoms): 43 to 56 s each on one H200.", "screened hybrid single point in our DFT code (144 atoms): 36 s on one H200.", "screened hybrid single point with a search for a lower electronic state in our DFT code, 3 runs (145 atoms): 55 to 130 s each on one H200.", "rev-vdW-DF2 single point in our DFT code (144 atoms): 67 s on 16 vCPUs (AMD EPYC).", "rev-vdW-DF2 relaxation with a search for a lower electronic state in our DFT code, 3 runs (145 atoms): 132 to 337 s each on 16 vCPUs (AMD EPYC).", "r²SCAN+rVV10 spin–orbit single point in our DFT code (144 atoms): 14 s on one H200.", "r²SCAN+rVV10 spin–orbit single point with a search for a lower electronic state in our DFT code, 2 runs (145 atoms): 14 to 39 s each on one H200.", "r²SCAN+rVV10 single point in our DFT code (256 atoms): 13 s on one H200.", "r²SCAN+rVV10 relaxation in our DFT code, 3 runs (257 atoms): 18 to 36 s each on one H200.", "HSE06 search for a lower electronic state in our DFT code, in which at least one calculation stopped for want of memory (145 atoms): 803 s on 16 vCPUs (AMD EPYC).", "HSE06 search for a lower electronic state in our DFT code (145 atoms): 45 s on one H100.", "r²SCAN+rVV10 spin–orbit single point with a search for a lower electronic state in our DFT code (145 atoms): 14 s on one H100."]}